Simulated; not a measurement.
{"formula": "Zr3Pt3ZnAl2", "space_group": "Amm2", "property": "relaxed structure and formation energy", "method": {"name": "r²SCAN", "program": "dft", "known_error": "On alloys and other crystals with few anions or none in our tests, it missed measured formation enthalpies by 0.05 eV per atom and volumes by 1.5% on average. Its competing phases and elements may have used any of our builds. Put on one zero, their energies agreed within 0.13 meV per atom in nine of ten, but about one magnetic run in fifty ended in another state."}, "notes": ["A learned potential took the relaxation's first steps, and DFT finished it. No distortion of lower symmetry was looked for, except any that an order of spins or orbitals brings, so the crystal may be unstable against one.", "The values with spin–orbit coupling rest on a further run, with no atom moved. All the others leave it out.", "The hull is built from a list of measured and predicted phases of these elements, in the same method. Most of those were relaxed by a learned potential and then loosely by DFT, which in a few left the potential's cell as it was.", "In our tests the cohesive energies of 22 transition metals missed by 0.4 eV per atom on average, and a compound carries its elements' errors in proportion.", "The states at the Fermi level are averaged over about 0.1 eV.", "A label such as Zr1 counts that element's sites, in the structure's order.", "Our list of phases has no other structure of this formula, so none was compared."], "values": {"formation_energy_eV_per_atom": -1.068, "energy_above_hull_meV_per_atom": 0, "cohesive_energy_eV_per_atom": 5.82, "band_gap_eV": 0.0, "states_at_fermi_level_per_eV_per_atom": 0.51, "unenhanced_sommerfeld_coefficient_mJ_per_K2_per_mol_of_atoms": 1.2, "density_g_per_cm3": 10.25, "volume_Å3_per_atom": 17.62, "magnetic_order": "none", "formation_energy_with_spin_orbit_eV_per_atom": -1.07, "band_gap_with_spin_orbit_eV": 0.0, "states_at_fermi_level_with_spin_orbit_per_eV_per_atom": 0.53, "dimensions_of_bonding": 3, "is_polar": true, "nearest_neighbours_Å": {"Pt–Al": 2.54, "Pt–Zn": 2.65, "Zr–Pt": 2.81}, "neighbours": {"Zr1": "5 Pt (4 at 2.82 and 1 at 2.90 Å), 2 Zn at 2.95 Å, 4 Al at 3.11 Å and 4 Zr (2 at 3.59 and 2 at 3.69 Å)", "Zr2": "5 Pt (2 at 2.81, 2 at 2.84 and 1 at 2.85 Å), 4 Al (2 at 3.05 and 2 at 3.12 Å), 2 Zn at 3.05 Å and 3 Zr (2 at 3.59 and 1 at 3.69 Å)", "Pt1": "4 Al at 2.54 Å, 2 Zn at 2.65 Å and 3 Zr (2 at 2.85 and 1 at 2.90 Å)", "Pt2": "2 Al at 2.67 Å, 1 Zn at 2.71 Å and 6 Zr (2 at 2.81, 2 at 2.82 and 2 at 2.84 Å)", "Zn": "4 Pt (2 at 2.65 and 2 at 2.71 Å) and 6 Zr (2 at 2.95 and 4 at 3.05 Å)", "Al": "4 Pt (2 at 2.54 and 2 at 2.67 Å), 6 Zr (2 at 3.05, 2 at 3.11 and 2 at 3.12 Å) and 1 Al at 3.13 Å"}, "shortest_distances_of_other_pairs_Å": {"Zn–Al": 3.25, "Pt–Pt": 3.59, "Zn–Zn": 3.59}, "lowest_mixture_of_other_formulas": [{"formula": "ZrPtAl", "space_group": "P-62c", "share_of_atoms": 0.5, "formation_energy_eV_per_atom": -1.139, "structure_is_from": "the Materials Project"}, {"formula": "Zr3Pt3Zn2Al", "space_group": "Amm2", "share_of_atoms": 0.5, "formation_energy_eV_per_atom": -0.988, "structure_is_from": "OQMD"}], "energy_above_that_mixture_meV_per_atom": -4}, "structure": {"cell": {"a": 3.595, "b": 12.276, "c": 7.186}, "sites": [["Zr", "2a", 0, 0, 0], ["Zr", "4d", 0, 0.1973, 0.3873], ["Pt", "2a", 0, 0, 0.5968], ["Pt", "4e", 0.5, 0.1702, 0.0855], ["Zn", "2b", 0.5, 0, 0.3253], ["Al", "4e", 0.5, 0.1274, 0.721]], "relaxed_in": "r²SCAN", "before_relaxation": {"source": "a calculated one from the Open Quantum Materials Database", "space_group": "Amm2", "cell": {"a": 3.581, "b": 12.39, "c": 7.255}, "sites": [["Zr", "2a", 0, 0, 0], ["Zr", "4d", 0, 0.1958, 0.391], ["Pt", "2a", 0, 0, 0.6004], ["Pt", "4e", 0.5, 0.1703, 0.0882], ["Zn", "2b", 0.5, 0, 0.3258], ["Al", "4e", 0.5, 0.1286, 0.7247]]}}, "notes_on_the_results": {"notes": ["The formation energy is relative to ω-Zr (lower in r²SCAN than its usual form), fcc Pt, hcp Zn and fcc Al.", "The relaxed crystal is itself among the listed phases, one from OQMD.", "No lower state came from starting with parallel or opposed spins."]}, "run_times": {"relaxation_and_ground_state": ["The learned potential PET-MAD, first guess at the structure, which DFT may not use (9 atoms): 10 s on 4 vCPUs (Intel Xeon).", "r²SCAN single point, 9 runs (9 atoms): from 14 s (224 k-points, light settings) to 37 s (540 k-points) on 4 vCPUs (AMD EPYC), summing to 3.5 min.", "r²SCAN single point, 5 runs (spin-polarised, light settings): from 10 s (9 atoms, 224 k-points) to 18 s (18 atoms, 5×5×5 k-mesh) on 16 vCPUs (AMD EPYC), summing to 81 s.", "r²SCAN relaxation, 2 runs (9 atoms): 18 s (240 k-points, 4 steps) and 19 s (540 k-points, 5 steps) on 16 vCPUs (AMD EPYC).", "r²SCAN single point with band energies (9 atoms, 324 k-points, bands at 246 k-points): 15 s on 16 vCPUs (AMD EPYC).", "r²SCAN single point with density of states (9 atoms, 128 k-points, 1,024-point k-mesh for the density of states): 13 s on 16 vCPUs (AMD EPYC).", "r²SCAN+SOC single point with density of states (9 atoms, 128 k-points, 1,024-point k-mesh for the density of states): 31 s on 16 vCPUs (AMD EPYC).", "Together these used 62 vCPU-minutes."]}}